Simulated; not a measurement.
{"material": "amorphous SiO₂/largely crystalline HfO₂ with an oxide layer of Dy, at 10.9×10¹⁴ cations/cm²", "family": "thinner and thicker dipole layers between amorphous silica and largely crystalline hafnia", "design": {"dopant": "Dy", "codopant": null, "share": 50, "cations": 12}, "added_cations_1e14_per_cm2": {"Dy": 10.88}, "method": "Learned potentials made this structure. NEP89 quenched the two films, and PET-MAD relaxed them, and then, with every mass set to 25 u, melted the middle of the stack at 5000 K, held it at 3200 K for 4.5 ps, cooled it to 1400 K in 9 ps and then to 100 K, and relaxed it. r²SCAN in our DFT code at 500 eV (PAW, Γ point, dipole correction) then relaxed it for up to 12 steps, towards 0.12 eV/Å. Atoms tagged 0 stayed where the potentials put them, and those tagged 2 moved as one body. The undoped stacks' and crystalline oxides' values were calculated beforehand in our DFT code, with the same PAW files. A threshold shift is the vacuum step of a blank, which is the same stack with a layer of HfO₂, less this stack's. The learned potential is poor for open 4f shells, so it melted Y in place of Dy, and only the DFT relaxation tells the two apart. There Dy is trivalent, with its 4f electrons held in the core, so their levels are left out of the gap. The blank's layer has as many cations as this one. What HSE06 adds to the blank is taken from a blank with eight. No cell was tested for whether bonds still join the silica to the hafnia.", "check_against_measurements": "At this dose the method failed its check. With La, Al and Y, mean shifts from the blank were 0.37 V off, where predicting no shift gives 0.29, though the three came out in the measured order. From the stack with no layer, which wasn't the check's zero, they were 0.20 V off. The measured values were interpolated or scaled from other doses, and the other elements and quantities are unchecked at this one. Measured with Dy alone, in other stacks: about −0.25 V from a 1 nm cap, of which an unknown share reached the interface (Van Elshocht et al., Journal of Vacuum Science and Technology B 27, 209, 2009).", "limits": "There is no silicon channel, gate metal or fixed charge, and the layer was put at the interface by hand. The potentials have no explicit long-range electrostatics. PET-MAD's energies favour large dipoles more than r²SCAN's do, so it probably exaggerates differences between layers. The slab's free faces can set its gap. The melt's height is fixed by an assumed volume for each oxide, which the added thickness mostly repeats.", "note": "This is one small glass. Its step scatters from glass to glass by 0.6 to 1.2 V, depending on the layer, so only the mean of many is a prediction. A state's shares are as our DFT code divides it among the atoms, and another division would give other shares.", "caution": "Some of these results are doubtful; see the notes after them.", "zero_of_the_shifts": "The blank only adds HfO₂ to HfO₂, which should shift nothing, yet its vacuum step lies 0.41 ± 0.05 V from that of the stack with no layer, for an unknown cause. So the zero of these shifts is unsure by about that much, and those from the blank were mostly more negative than the measured ones.", "threshold_shift_of_all_cells_V": {"mean": -0.648, "standard_error": 0.07, "cells": 127, "mean_from_the_stack_with_no_layer": -0.243}, "r2SCAN": {"vacuum_step_hafnia_less_silica_eV": -1.282, "slab_gap_eV": 3.919, "highest_filled_state_shares": {"O": 0.95, "Si": 0.0, "Hf": 0.02, "Dy": 0.03}, "lowest_empty_state_shares": {"O": 0.39, "Si": 0.0, "Hf": 0.61, "Dy": 0.0}, "threshold_shift_V": 0.139, "largest_force_left_eV_per_angstrom": 0.083, "dopants": {"Dy": {"effective_coordination_number": 5.44, "oxygen_bond_angstrom": 2.261, "share_of_its_oxygens_on_Si": 0.33, "share_of_its_oxygens_on_Hf": 0.67}}, "Si_O_Si_bridges": 42, "oxygens_on_one_Si": 12, "O_O_bonds": 0}, "structure_from_the_learned_potentials": {"cell_angstrom": [10.5, 10.5, 30.0], "elements": "O O O O O O Si O Si Si Si O O O O O Si Si Si O O O O O O Si Si Si O O O Si O O O O Si O O O O Si O O O O Si Si O O Si Si O O Si O O O O O Si Si Si Si O O O Si O O O Si O O Hf O O Hf O Hf O O O Hf O Hf O O O O Hf O Hf Hf Hf Hf O O O O O O Hf O O O Hf O Hf O O O O Hf O O Hf Hf O O O Hf O O Hf O Hf O O O Hf Hf O O O Hf Hf O O O O Hf O O O Dy Dy O Dy O O O Dy Dy O O Dy O O Dy Dy O O Dy O O O O Dy O O Dy O Dy", "tags": "101110011011010001010010011000100001011110010000100011110011111001010101211122122221221112212111211211222111121122221212211221122111221221112221111111111111111111111111111111", "positions_angstrom": [[8.01, 2.753, 9.564], [5.072, 6.774, 6.312], [5.183, 6.754, 9.881], [8.218, 1.878, 12.961], [3.096, 9.193, 11.401], [7.881, 7.636, 5.974], [1.552, 8.604, 6.317], [7.392, 8.064, 10.632], [4.071, 5.602, 9.665], [4.148, 9.952, 6.15], [7.99, 0.456, 13.722], [2.974, 6.241, 10.758], [2.979, 3.093, 6.219], [3.563, 3.381, 12.842], [3.766, 5.393, 8.041], [9.77, 1.144, 8.406], [4.413, 2.364, 6.45], [7.182, 9.643, 11.033], [8.202, 1.289, 8.81], [4.436, 4.21, 10.364], [1.189, 4.68, 7.801], [5.832, 3.13, 6.142], [0.952, 10.386, 12.461], [2.469, 7.542, 7.182], [9.342, 5.638, 5.253], [1.364, 6.466, 11.023], [4.136, 10.486, 11.545], [9.357, 4.074, 5.7], [6.7, 7.83, 8.166], [0.802, 9.751, 7.18], [0.932, 6.813, 9.534], [0.252, 5.694, 8.662], [4.373, 0.968, 5.602], [9.897, 6.681, 7.661], [2.63, 5.498, 5.718], [7.435, 5.544, 9.561], [3.447, 0.871, 8.604], [8.36, 4.251, 11.664], [0.847, 9.853, 9.821], [6.04, 2.998, 11.949], [2.349, 5.964, 14.248], [7.42, 2.819, 6.422], [1.883, 1.278, 8.42], [5.118, 5.479, 12.643], [0.444, 3.66, 5.612], [4.423, 2.023, 8.039], [1.805, 4.212, 6.344], [0.62, 0.262, 8.42], [1.086, 1.399, 15.207], [3.784, 10.035, 7.742], [9.432, 7.019, 6.121], [6.34, 7.835, 6.588], [5.61, 9.89, 11.249], [9.855, 4.694, 9.537], [6.746, 7.017, 9.566], [1.131, 7.87, 11.825], [8.34, 2.939, 5.014], [7.462, 1.465, 7.355], [6.467, 6.203, 17.992], [3.729, 0.838, 10.213], [4.741, 4.004, 11.986], [8.384, 4.279, 10.024], [2.103, 5.446, 15.789], [3.541, 6.37, 6.767], [8.438, 3.956, 7.098], [7.711, 0.098, 9.791], [2.795, 9.296, 5.444], [7.485, 3.277, 12.645], [5.598, 9.187, 6.024], [7.911, 9.897, 12.46], [0.24, 7.899, 5.578], [1.43, 9.437, 11.299], [7.82, 3.214, 22.968], [0.818, 0.023, 20.31], [3.114, 6.76, 20.709], [4.415, 1.5, 16.05], [7.819, 10.215, 22.968], [3.981, 1.46, 23.465], [8.799, 10.309, 19.297], [1.316, 6.709, 24.56], [7.864, 1.462, 24.925], [10.348, 6.711, 23.166], [10.347, 3.211, 23.168], [7.392, 3.124, 20.933], [2.611, 4.96, 24.936], [1.316, 3.209, 24.561], [3.887, 8.541, 21.4], [5.228, 7.899, 13.999], [8.859, 1.416, 21.355], [7.863, 4.962, 24.923], [6.571, 3.209, 24.555], [4.192, 6.754, 19.087], [9.233, 4.96, 23.452], [2.782, 3.417, 20.718], [4.721, 5.086, 17.867], [7.523, 10.213, 20.815], [0.17, 1.46, 24.981], [0.858, 2.937, 20.237], [3.454, 10.238, 18.836], [5.424, 1.459, 24.986], [3.709, 3.534, 18.965], [6.402, 10.457, 18.046], [1.317, 10.209, 24.561], [0.169, 4.961, 24.982], [2.57, 6.713, 22.979], [6.067, 3.348, 17.852], [0.032, 2.874, 16.125], [9.14, 4.988, 21.373], [6.316, 8.299, 18.084], [10.346, 10.209, 23.169], [8.708, 3.191, 19.459], [3.497, 1.505, 21.127], [5.094, 10.21, 23.173], [6.57, 6.708, 24.554], [2.611, 1.463, 24.937], [5.423, 8.458, 24.986], [9.587, 7.38, 16.299], [9.234, 1.46, 23.453], [6.713, 8.362, 20.15], [2.568, 3.214, 22.977], [7.821, 6.714, 22.968], [7.779, 6.598, 20.814], [2.036, 3.814, 15.891], [2.611, 8.462, 24.934], [3.983, 8.459, 23.463], [8.956, 8.446, 21.344], [10.113, 1.466, 19.627], [5.423, 4.959, 24.986], [7.863, 8.461, 24.922], [5.205, 4.783, 15.881], [2.739, 10.088, 20.667], [10.358, 4.719, 19.695], [0.169, 8.458, 24.983], [5.094, 3.21, 23.173], [9.961, 7.883, 14.487], [6.57, 10.208, 24.555], [9.234, 8.46, 23.452], [6.66, 4.951, 20.587], [6.363, 1.418, 20.51], [9.168, 6.471, 19.259], [5.095, 6.709, 23.171], [3.981, 4.959, 23.464], [2.568, 10.216, 22.978], [3.894, 4.949, 21.404], [8.014, 8.536, 17.045], [2.926, 2.223, 14.502], [6.331, 6.035, 14.586], [1.879, 8.168, 19.848], [6.227, 2.728, 15.607], [8.298, 2.582, 16.4], [10.244, 1.329, 17.673], [0.606, 6.035, 16.032], [4.846, 1.458, 18.484], [0.71, 9.842, 14.52], [0.732, 5.307, 11.849], [10.258, 4.247, 17.764], [10.297, 8.589, 19.526], [6.674, 0.573, 14.701], [3.986, 0.498, 13.07], [4.737, 9.814, 15.027], [2.748, 8.346, 17.493], [8.252, 5.931, 15.813], [10.063, 3.783, 14.505], [3.644, 7.104, 12.884], [9.116, 0.078, 14.815], [2.631, 9.201, 15.408], [0.376, 8.546, 17.403], [4.864, 8.495, 16.823], [8.349, 0.326, 16.977], [3.07, 6.07, 16.924], [7.136, 4.046, 14.015], [7.986, 4.525, 17.591], [1.628, 5.381, 20.251], [10.447, 5.668, 13.79]]}, "structure_after_r2SCAN": {"cell_angstrom": [10.5, 10.5, 30.0], "elements": "O O O O O O Si O Si Si Si O O O O O Si Si Si O O O O O O Si Si Si O O O Si O O O O Si O O O O Si O O O O Si Si O O Si Si O O Si O O O O O Si Si Si Si O O O Si O O O Si O O Hf O O Hf O Hf O O O Hf O Hf O O O O Hf O Hf Hf Hf Hf O O O O O O Hf O O O Hf O Hf O O O O Hf O O Hf Hf O O O Hf O O Hf O Hf O O O Hf Hf O O O Hf Hf O O O O Hf O O O Dy Dy O Dy O O O Dy Dy O O Dy O O Dy Dy O O Dy O O O O Dy O O Dy O Dy", "tags": "101110011011010001010010011000100001011110010000100011110011111001010101211122122221221112212111211211222111121122221212211221122111221221112221111111111111111111111111111111", "positions_angstrom": [[8.001, 2.744, 9.555], [5.072, 6.774, 6.312], [5.189, 6.768, 9.879], [8.279, 1.859, 12.783], [3.149, 9.171, 11.316], [7.881, 7.636, 5.974], [1.552, 8.604, 6.317], [7.454, 8.015, 10.599], [4.095, 5.6, 9.647], [4.148, 9.952, 6.15], [8.087, 0.46, 13.589], [2.993, 6.205, 10.738], [2.979, 3.093, 6.219], [3.596, 3.367, 12.72], [3.766, 5.393, 8.041], [9.77, 1.144, 8.406], [4.413, 2.364, 6.45], [7.22, 9.595, 10.97], [8.202, 1.289, 8.81], [4.492, 4.194, 10.282], [1.189, 4.68, 7.801], [5.832, 3.13, 6.142], [1.044, 10.403, 12.396], [2.469, 7.542, 7.182], [9.342, 5.638, 5.253], [1.39, 6.46, 10.987], [4.192, 10.454, 11.47], [9.357, 4.074, 5.7], [6.7, 7.83, 8.166], [0.802, 9.751, 7.18], [0.955, 6.822, 9.501], [0.252, 5.694, 8.662], [4.373, 0.968, 5.602], [9.897, 6.681, 7.661], [2.63, 5.498, 5.718], [7.413, 5.515, 9.491], [3.447, 0.871, 8.604], [8.385, 4.287, 11.603], [0.857, 9.826, 9.79], [6.083, 2.983, 11.857], [2.377, 5.969, 14.074], [7.42, 2.819, 6.422], [1.883, 1.278, 8.42], [5.153, 5.474, 12.547], [0.444, 3.66, 5.612], [4.423, 2.023, 8.039], [1.805, 4.212, 6.344], [0.62, 0.262, 8.42], [1.207, 1.34, 15.033], [3.784, 10.035, 7.742], [9.432, 7.019, 6.121], [6.34, 7.835, 6.588], [5.646, 9.834, 11.148], [9.848, 4.679, 9.492], [6.751, 6.994, 9.544], [1.197, 7.865, 11.794], [8.34, 2.939, 5.014], [7.462, 1.465, 7.355], [6.613, 6.197, 17.743], [3.752, 0.849, 10.195], [4.786, 3.996, 11.901], [8.382, 4.278, 9.968], [2.14, 5.426, 15.598], [3.541, 6.37, 6.767], [8.438, 3.956, 7.098], [7.735, 0.063, 9.746], [2.795, 9.296, 5.444], [7.532, 3.263, 12.542], [5.598, 9.187, 6.024], [7.954, 9.854, 12.386], [0.24, 7.899, 5.578], [1.481, 9.426, 11.248], [7.951, 3.254, 22.62], [0.913, 0.038, 19.993], [3.234, 6.795, 20.393], [4.506, 1.474, 15.918], [7.95, 10.255, 22.621], [4.112, 1.5, 23.117], [8.901, 10.338, 18.995], [1.447, 6.749, 24.212], [7.994, 1.502, 24.577], [10.479, 6.751, 22.818], [10.478, 3.251, 22.82], [7.499, 3.152, 20.604], [2.741, 5.0, 24.588], [1.447, 3.249, 24.213], [3.995, 8.582, 21.06], [5.363, 7.928, 13.79], [8.96, 1.448, 21.027], [7.994, 5.002, 24.576], [6.701, 3.249, 24.207], [4.354, 6.851, 18.79], [9.364, 5.0, 23.105], [2.881, 3.46, 20.394], [4.846, 5.094, 17.642], [7.606, 10.238, 20.485], [0.301, 1.5, 24.633], [0.972, 2.962, 19.926], [3.537, 10.211, 18.506], [5.554, 1.499, 24.638], [3.795, 3.547, 18.652], [6.468, 10.417, 17.909], [1.447, 10.249, 24.213], [0.3, 5.001, 24.634], [2.7, 6.753, 22.631], [6.184, 3.366, 17.663], [0.108, 2.807, 15.889], [9.295, 5.052, 21.033], [6.357, 8.268, 17.872], [10.477, 10.249, 22.822], [8.834, 3.229, 19.16], [3.619, 1.524, 20.722], [5.225, 10.25, 22.825], [6.701, 6.748, 24.206], [2.742, 1.503, 24.59], [5.554, 8.498, 24.638], [9.634, 7.407, 16.089], [9.364, 1.5, 23.105], [6.818, 8.361, 19.92], [2.699, 3.254, 22.63], [7.952, 6.754, 22.62], [7.927, 6.624, 20.476], [2.076, 3.796, 15.66], [2.742, 8.502, 24.587], [4.113, 8.499, 23.116], [9.101, 8.47, 21.001], [10.216, 1.497, 19.336], [5.554, 4.999, 24.638], [7.993, 8.501, 24.575], [5.284, 4.785, 15.688], [2.826, 10.105, 20.331], [10.501, 4.748, 19.371], [0.3, 8.498, 24.635], [5.225, 3.25, 22.825], [9.984, 7.888, 14.282], [6.701, 10.248, 24.207], [9.365, 8.5, 23.105], [6.79, 4.986, 20.3], [6.461, 1.456, 20.23], [9.314, 6.496, 18.882], [5.226, 6.749, 22.824], [4.112, 4.999, 23.117], [2.699, 10.256, 22.631], [4.025, 4.988, 21.061], [8.065, 8.528, 16.844], [3.029, 2.164, 14.363], [6.405, 6.054, 14.397], [1.972, 8.17, 19.514], [6.285, 2.723, 15.466], [8.357, 2.563, 16.205], [10.322, 1.292, 17.4], [0.661, 6.056, 15.87], [4.911, 1.461, 18.302], [0.81, 9.778, 14.431], [0.692, 5.298, 11.738], [10.382, 4.208, 17.472], [10.399, 8.641, 19.177], [6.793, 0.582, 14.592], [4.09, 0.485, 12.982], [4.87, 9.805, 14.849], [2.849, 8.306, 17.22], [8.37, 5.915, 15.518], [10.084, 3.712, 14.291], [3.683, 7.153, 12.806], [9.233, 0.098, 14.658], [2.785, 9.087, 15.106], [0.467, 8.674, 17.027], [4.957, 8.438, 16.567], [8.393, 0.314, 16.759], [3.132, 6.026, 16.73], [7.183, 4.023, 13.906], [8.115, 4.524, 17.311], [1.778, 5.395, 19.91], [10.384, 5.641, 13.661]]}, "notes_on_the_results": {"known_limit": "Where our DFT code holds a lanthanide's 4f shell in the core, it uses pslibrary's PAW files with an added f projector. That projector was set by agreement with VASP, so a repeat in VASP isn't wholly independent. "}, "run_times": ["melt and quench of 2 cells with the learned potential PET-MAD, 64 runs (174 atoms): 2,479 to 5,408 s each on 4 vCPUs (AMD EPYC, Intel Xeon).", "r²SCAN relaxation in our DFT code, 127 runs (174 atoms): 151 to 1,354 s each on 16 vCPUs (AMD EPYC, Intel Xeon).", "HSE06 single point in our DFT code, 4 runs (174 atoms): 646 to 1,273 s each on 16 vCPUs (AMD EPYC, Intel Xeon)."]}